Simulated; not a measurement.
{"formula": "KVO2(IO3)2", "space_group": "P2_1/c", "property": "refractive index and optical absorption", "method": {"name": "r²SCAN by independent particles, moved to HSE06's gap, without excitons, local fields, phonons or spin–orbit coupling", "program": "dft", "known_error": "In our tests on 54 crystals with direct gaps over 1.2 eV, it missed the refractive index measured below the gap by 3% on average, while Abbe numbers were about a quarter too high, and absorption near the edge was often only half the measured."}, "notes": ["If p, d or f levels of I form a band edge, spin–orbit coupling mixes them, which can brighten a weak or forbidden transition, though not one that parity forbids, and can shrink the spread between polarisations.", "The onsets share the error of HSE06's gap. In our tests on 35 oxides of early transition metals to which it gave over 4 eV, HSE06's gap was always wider than the measured one, mostly an edge of absorption, by 1.0 eV on average.", "Coordinates of k are in the reciprocal axes of the conventional cell.", "The remaining notes are on the crystal's structure and ground state.", "In a chromate or an alkali metal's vanadate, the gap in r²SCAN can be too wide, as four were by 15 to 23% in our tests."], "values": {"refractive_index_at_long_wavelengths": 1.97, "electronic_permittivity": 3.87, "refractive_index_at_589_nm": 2.02, "refractive_index_at_589_nm_by_polarisation": {"perpendicular to the bc plane": 2.0, "along b": 2.0, "along c": 2.07}, "birefringence_at_long_wavelengths": 0.064, "birefringence_at_589_nm": 0.069, "abbe_number": 24, "onset_of_direct_absorption_at_1_per_μm_eV": 4.3, "onset_above_band_gap_eV": 0.1, "onset_of_direct_absorption_at_10_per_μm_eV": 4.78, "direct_absorption_at_589_nm_per_μm": 0, "efficiency_of_an_ideal_solar_cell_0.5_μm_thick_by_direct_absorption_percent": 0.0}, "structure": {"cell": {"a": 9.475, "b": 5.212, "c": 16.266, "beta": 110}, "sites": [["K", "4e", 0.0839, 0.2232, 0.4082], ["V", "4e", 0.2977, 0.721, 0.3128], ["I", "4e", 0.225, 0.2248, 0.1781], ["I", "4e", 0.4382, 0.681, 0.0719], ["O", "4e", 0.0716, 0.2369, 0.0777], ["O", "4e", 0.1535, 0.5494, 0.7242], ["O", "4e", 0.1578, 0.0339, 0.7396], ["O", "4e", 0.2607, 0.6774, 0.4022], ["O", "4e", 0.2991, 0.6907, 0.1253], ["O", "4e", 0.3804, 0.1237, 0.5169], ["O", "4e", 0.3953, 0.0593, 0.3366], ["O", "4e", 0.4513, 0.5634, 0.3207]], "relaxed_in": "r²SCAN", "starting_structure": "a measured one from the Crystallography Open Database"}, "ground_state": {"method": "r²SCAN", "program": "dft", "energy_above_hull_meV_per_atom": 0, "magnetic_order": "none"}, "notes_on_the_results": {"notes": ["Every transition is moved up by 1.16 eV, which makes the least direct gap 4.23 eV, as in HSE06. The band gap in HSE06 is 4.19 eV, and without phonons nothing is absorbed between the two.", "The transition across r²SCAN's least direct gap, at the zone-boundary point k = (0.5, 0, 0), is forbidden or nearly so: its Kane energy 2|p|²/m is under 0.01 eV. The first transition at that point whose mean Kane energy is 1 eV or more lies 1.52 eV higher.", "Some polarisation reaches 1 per μm at 4.26 eV, and at 4.51 eV all of them do, a spread of 0.25 eV. The first polarisation lies at 39° from a and the last at 24° from c, 85° apart.", "Up to 11 eV, the mean ε₂, smoothed by 0.1 eV, has peaks of 5.5 at 6.4 eV and 5.0 at 7.5 eV."]}, "run_times": {"this_property": ["HSE06 single point with band energies (48 atoms, 8 k-points, bands at 5 k-points): 61 s on 32 vCPUs (Intel Xeon).", "r²SCAN single point with independent-particle optics (48 atoms, 24 k-points, 12-point k-mesh for the optics, 383 bands, k·p interpolation between the k-points): 72 s on 16 vCPUs (Intel Xeon).", "r²SCAN single point with independent-particle optics (48 atoms, 24 k-points, 1 k-point for the optics, 98 empty bands): 24 s on 16 vCPUs (AMD EPYC).", "Together these used 58 vCPU-minutes."]}}